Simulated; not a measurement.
{"formula": "Cs2SiCl5F", "space_group": "I4mm", "property": "effective masses", "method": {"name": "r²SCAN+rVV10 without spin–orbit coupling or phonons, as the bare bands' conductivity masses, averaged over each edge's carriers at 300 K", "program": "The DFT code and BoltzTraP2 26.3.1", "known_error": "In our tests against HSE06 with spin–orbit coupling, r²SCAN's mean masses were 8% off for the electrons of 12 semiconductors and 13% off for the holes of nine, which were mostly too light."}, "notes": ["A carrier's mass is the harmonic mean over directions.", "The distance to the next band is the least at one k-point, among the states within 0.1 eV of the edge.", "Values are capped at 50 mₑ. A heavier mass is only rough, and the interpolation's noise can make it far too light.", "The remaining notes are on the crystal's structure and ground state.", "The gap of a halide in r²SCAN+rVV10 is typically 25 to 35% too narrow, by our tests."], "values": {"electron_mass_mₑ": 0.67, "electron_masses_by_direction_mₑ": {"in the ab plane": 0.62, "along c": 0.78}, "electron_density_of_states_mass_mₑ": 0.65, "effective_density_of_conduction_states_at_300_K_per_cm3": 1.3e+19, "conduction_bottom_at": "Γ", "distance_to_the_next_conduction_band_eV": 2.06, "hole_mass_mₑ": 2.3, "hole_masses_by_direction_mₑ": {"in the ab plane": 1.5, "along c": "over 50"}, "hole_density_of_states_mass_mₑ": 4.2, "effective_density_of_valence_states_at_300_K_per_cm3": 2.1e+20, "valence_top_at": "Γ", "distance_to_the_next_valence_band_eV": 0.15}, "structure": {"cell": {"a": 7.054, "c": 10.05}, "sites": [["Cs", "4b", 0, 0.5, 0], ["Si", "2a", 0, 0, 0.2474], ["Cl", "2a", 0, 0, 0.4698], ["Cl", "8c", 0.2247, 0.2247, 0.2484], ["F", "2a", 0, 0, 0.0832]], "relaxed_in": "r²SCAN+rVV10", "starting_structure": "a calculated one from the Alexandria database"}, "ground_state": {"method": "r²SCAN+rVV10", "program": "dft", "energy_above_hull_meV_per_atom": 9, "magnetic_order": "none"}, "notes_on_the_results": {"notes": ["Holes, whose edge lies at Γ: 1.54 mₑ in the ab plane and 220 along c, with a harmonic mean of 2.30. Their density-of-states mass, with all bands and valleys, is 4.17 mₑ. At the edge's own wavevector, the next band lies 0.23 eV lower. Among the states within 0.1 eV of the edge, that vertical distance falls to about 0.15 eV."]}, "run_times": {"this_property": ["r²SCAN+rVV10 single point with band energies (9 atoms, 75 k-points, bands at 27 k-points): 15 s on 4 vCPUs (Intel Xeon).", "r²SCAN+rVV10 single point with band energies, 4 runs (9 atoms, 75 k-points): from 9 s to 18 s (both of those: bands at 320 k-points) on 16 vCPUs, summing to 52 s.", "BoltzTraP2, band interpolation and Boltzmann transport (9 atoms, 4 bands, 237 irreducible k-points): 3 s on 4 vCPUs (Intel Xeon).", "Together these used 15 vCPU-minutes."]}}